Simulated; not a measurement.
{"formula": "BaB2O4", "space_group": "R3c", "property": "effective masses", "method": {"name": "r²SCAN without spin–orbit coupling or phonons, as the bare bands' conductivity masses, averaged over each edge's carriers at 300 K", "program": "The DFT code and BoltzTraP2 26.3.1", "known_error": "We have no test on bands as narrow as its holes', whose masses depend strongly on the functional, and whose real carriers often hop as small polarons, while in our tests the electrons' masses of 12 semiconductors were 8% off HSE06's."}, "notes": ["A carrier's mass is the harmonic mean over directions.", "The distance to the next band is the least at one k-point, among the states within 0.1 eV of the edge.", "Coordinates of k are in the reciprocal axes of the conventional cell.", "The remaining notes are on the crystal's structure and ground state.", "A real form can lie above another if it is made at high pressure or temperature. DFT can also misrank two forms, as r²SCAN puts rutile above anatase, and hcp Co above bcc.", "The gap in r²SCAN is typically 20 to 30% too narrow, by our tests."], "structure": {"cell": {"a": 12.57, "c": 12.701}, "sites": [["Ba", "18b", 0.0032, 0.3601, 0], ["B", "18b", 0.1232, 0.0221, 0.1382], ["B", "18b", 0.1296, 0.0426, 0.8761], ["O", "18b", 0.0218, 0.1186, 0.6357], ["O", "18b", 0.0413, 0.1241, 0.3782], ["O", "18b", 0.1417, 0.4288, 0.8116], ["O", "18b", 0.1696, 0.4177, 0.5374]], "relaxed_in": "r²SCAN", "starting_structure": "a measured one from the Crystallography Open Database"}, "values": {"electron_mass_mₑ": 0.52, "electron_masses_by_direction_mₑ": {"in the ab plane": 0.64, "along c": 0.38}, "electron_density_of_states_mass_mₑ": 0.53, "effective_density_of_conduction_states_at_300_K_per_cm3": 9.7e+18, "conduction_bottom_at": "Γ", "distance_to_the_next_conduction_band_eV": 0.77, "hole_mass_mₑ": 9.1, "hole_masses_by_direction_mₑ": {"in the ab plane": 8.1, "along c": 12}, "hole_density_of_states_mass_mₑ": 9.3, "effective_density_of_valence_states_at_300_K_per_cm3": 7.1e+20, "valence_top_at": "zone-boundary point k = (0, 1, 0.5)", "distance_to_the_next_valence_band_eV": 0.0}, "ground_state": {"method": "r²SCAN", "program": "dft", "energy_above_hull_meV_per_atom": 8, "magnetic_order": "none"}, "notes_on_the_results": {"notes": ["Two bands meet at the valence top.", "The remaining notes are on the crystal's structure and ground state.", "The crystal lies 8 meV per atom above another structure of this formula, one from our own calculations in space group P2_1/c."]}, "run_times": {"this_property": ["r²SCAN single point with band energies, 5 runs (42 atoms, 3×3×3 k-mesh): from 23 s (bands at 17 k-points) to 2.6 min (bands at 320 k-points) on 16 vCPUs (AMD EPYC), summing to 6.4 min.", "BoltzTraP2, band interpolation and Boltzmann transport (42 atoms, 7 bands, 138 irreducible k-points): 3 s on 4 vCPUs (AMD EPYC).", "Together these used 1.7 vCPU-hours."]}}